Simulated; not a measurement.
{"formula": "ZnIn2Te4", "space_group": "P-42m", "property": "relaxed structure and formation energy", "method": {"name": "r²SCAN+rVV10", "program": "dft"}, "notes": ["A learned potential took the relaxation's first steps, and DFT finished it. No distortion of lower symmetry was looked for, except any that an order of spins or orbitals brings, so the crystal may be unstable against one.", "The values with spin–orbit coupling rest on a further run, with no atom moved. All the others leave it out.", "The hull is built from a list of measured and predicted phases of these elements, in the same method. Most of those were relaxed by a learned potential and then loosely by DFT, which in a few left the potential's cell as it was.", "The formation energy is relative to hcp Zn, fcc In and trigonal Te.", "Without spin–orbit coupling, a narrow gap in r²SCAN+rVV10 of a compound of Sb, Te, Hg or Tl can be too wide as well as too narrow.", "With spin–orbit coupling a gap in r²SCAN+rVV10 is usually too narrow, so it needn't be nearer the real one than the gap without."], "values": {"formation_energy_eV_per_atom": -0.47, "energy_above_hull_meV_per_atom": 0, "cohesive_energy_eV_per_atom": 2.9, "band_gap_eV": 1.18, "gap_is_direct": true, "least_direct_gap_eV": 1.18, "density_g_per_cm3": 5.71, "volume_Å3_per_atom": 33.47, "magnetic_order": "none", "formation_energy_with_spin_orbit_eV_per_atom": -0.463, "band_gap_with_spin_orbit_eV": 0.91, "least_direct_gap_with_spin_orbit_eV": 0.93, "dimensions_of_bonding": 3, "is_polar": false, "nearest_neighbours_Å": {"Zn–Te": 2.66, "In–Te": 2.8}, "neighbours": {"Zn": "4 Te at 2.66 Å [ZnTe₄ tetrahedron, angles 104 to 121°]", "In": "4 Te at 2.80 Å [InTe₄ tetrahedron, angles 103 to 117°]", "Te": "1 Zn at 2.66 Å and 2 In at 2.80 Å"}, "lowest_mixture_of_other_formulas": [{"formula": "ZnIn6Te10", "space_group": "C2", "share_of_atoms": 0.809, "formation_energy_eV_per_atom": -0.437, "structure_is_by_analogy": true}, {"formula": "ZnTe", "space_group": "F-43m", "share_of_atoms": 0.191, "formation_energy_eV_per_atom": -0.534, "structure_is_from": "the Materials Project"}], "energy_above_that_mixture_meV_per_atom": -14}, "measured": ["Measured on ZnIn2Te4 (phase not stated): band gap 1.41 eV (85 K, indirect, unpolarized reflection).", "Measured on ZnIn2Te4 (β, chalcopyrite type): band gap 1.4 eV.", "Measured on ZnIn2Te4 (defect chalcopyrite, I-4): density 5.83 g/cm³.", "Measured on ZnIn2Te4 (I-4): density 5.82 g/cm³ (direct experimental density, not x-ray).", "Measured on ZnIn2Te4 (I-4): smallest direct gap 1.87 eV (reflectivity).", "Measured on ZnIn2Te4 (phase not stated): smallest direct gap 1.87 eV (300 K, unpolarized reflection)."], "structure": {"cell": {"a": 6.19, "c": 6.115}, "sites": [["Zn", "1a", 0, 0, 0], ["In", "2f", 0.5, 0, 0.5], ["Te", "4n", 0.2647, 0.2647, 0.2139]], "relaxed_in": "r²SCAN+rVV10", "before_relaxation": {"source": "a calculated one from the Alexandria database", "space_group": "P-42m", "cell": {"a": 6.285, "c": 6.215}, "sites": [["Zn", "1a", 0, 0, 0], ["In", "2f", 0.5, 0, 0.5], ["Te", "4n", 0.2644, 0.2644, 0.2142]]}}, "notes_on_the_results": {"notes": ["Through its 4 Te, Zn shares corners with 8 In. Through its 4 Te, In shares corners with 4 Zn and 4 In (In–Te–In 103°).", "Another structure of this formula, one from the Materials Project in space group I-4, lies 3 meV per atom below the crystal, which counts as a tie, and has nearly the same volume.", "No moments survive from a start with parallel spins.", "The band gap is direct, at Γ."], "on_the_method": {"known_error": "On compounds with a large volume per atom in our tests, it missed measured formation enthalpies by 0.06 eV per atom and volumes by 1.7% on average. Its competing phases and elements may have used any of our builds. Put on one zero, their energies agreed within 0.13 meV per atom in nine of ten, but about one magnetic run in fifty ended in another state."}}, "run_times": {"relaxation_and_ground_state": ["The learned potential PET-MAD, first guess at the structure, which DFT may not use (7 atoms): 14 s on 4 vCPUs (Intel Xeon).", "r²SCAN+rVV10 single point, 3 runs (7 atoms): from 7 s (36 k-points) to 14 s (180 k-points) on 4 vCPUs (AMD EPYC), summing to 32 s.", "r²SCAN+rVV10 relaxation (7 atoms, 36 k-points, 6 steps): 18 s on 4 vCPUs (AMD EPYC).", "r²SCAN+rVV10 single point with band energies, 2 runs (7 atoms, 36 k-points): 10 s (bands at 6 k-points) and 17 s (bands at 54 k-points) on 4 vCPUs (AMD EPYC).", "r²SCAN+rVV10+SOC single point with band energies, 2 runs (7 atoms, 36 k-points): 11 s (bands at 10 k-points) and 16 s (with a search for the band edges over many further k-points) on 16 vCPUs (AMD EPYC).", "Together these used 13 vCPU-minutes."]}}